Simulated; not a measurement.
{"formula": "BaNd2Mo4O16", "space_group": "C2/c", "property": "refractive index and optical absorption", "method": {"name": "r²SCAN by independent particles, moved to HSE06's gap, without excitons, local fields, phonons or spin–orbit coupling", "program": "our DFT code", "known_error": "We have no test with 4f electrons held in the core, and in our tests on 54 other crystals with direct gaps over 1.2 eV, it missed the refractive index measured below the gap by 3% on average."}, "notes": ["The 4f electrons of Nd are held in the core, so every transition from or to them is missing, and the real crystal can absorb light below these onsets.", "The onsets share the error of HSE06's gap. In our tests on 35 oxides of early transition metals to which it gave over 4 eV, HSE06's gap was always wider than the measured one, mostly an edge of absorption, by 1.0 eV on average.", "The remaining notes are on the crystal's structure and ground state.", "Nd is calculated as trivalent, with its 4f electrons held in the core, so their moment and levels are left out. Its PAW file is pslibrary's, regenerated with an added f projector that was set by agreement with VASP.", "The gap in r²SCAN is usually too narrow, but the 4f levels that are left out, above all Pr's and Tb's, can really lie inside a wide gap, and make the real one narrower still."], "structure": {"cell": {"a": 5.345, "b": 12.828, "c": 19.506, "beta": 91.23}, "sites": [["Ba", "4e", 0, 0.0316, 0.25], ["Nd", "8f", 0.0021, 0.1475, 0.4666], ["Mo", "8f", 0.0044, 0.2591, 0.8486], ["Mo", "8f", 0.0088, 0.4407, 0.0924], ["O", "8f", 0.1274, 0.1401, 0.8237], ["O", "8f", 0.1236, 0.4151, 0.3304], ["O", "8f", 0.1495, 0.331, 0.0471], ["O", "8f", 0.1568, 0.2416, 0.5697], ["O", "8f", 0.2094, 0.3048, 0.712], ["O", "8f", 0.2283, 0.4574, 0.605], ["O", "8f", 0.244, 0.1495, 0.137], ["O", "8f", 0.2506, 0.0175, 0.5367]], "relaxed_in": "r²SCAN", "starting_structure": "a measured one from the Crystallography Open Database"}, "values": {"refractive_index_at_long_wavelengths": 2.06, "electronic_permittivity": 4.23, "refractive_index_at_589_nm": 2.11, "refractive_index_at_589_nm_by_polarisation": {"along b": 2.1, "at 44° from a": 2.1, "at 45° from c": 2.12}, "birefringence_at_long_wavelengths": 0.02, "birefringence_at_589_nm": 0.022, "abbe_number": 29, "onset_of_direct_absorption_at_1_per_μm_eV": 4.96, "onset_above_band_gap_eV": 0.11, "onset_of_direct_absorption_at_10_per_μm_eV": 5.16, "direct_absorption_at_589_nm_per_μm": 0, "efficiency_of_an_ideal_solar_cell_0.5_μm_thick_by_direct_absorption_percent": 0.0}, "ground_state": {"method": "r²SCAN", "program": "our DFT code", "energy_above_hull_meV_per_atom": 0, "magnetic_order_without_4f_moments": "none"}, "notes_on_the_results": {"notes": ["Every transition is moved up by 1.07 eV, which makes the least direct gap 4.85 eV, as in HSE06. That is also its band gap.", "The transition across r²SCAN's least direct gap, at Γ, is weak: its Kane energy 2|p|²/m is 0.01 eV, as a mean over polarisations. That is summed over the 2 transitions within about 0.03 eV of the lowest. The first transition at that point whose mean Kane energy is 1 eV or more lies 0.76 eV higher.", "Some polarisation reaches 1 per μm at 4.93 eV, and at 5.03 eV all of them do, a spread of 0.10 eV. The first polarisation lies at 38° from c and the last at 37° from a, 89° apart.", "Up to 12 eV, the mean ε₂, smoothed by 0.1 eV, has peaks of 6.2 at 6.0 eV and 6.8 at 9.1 eV."]}, "run_times": {"this_property": ["Our DFT code, HSE06 single point with band energies (46 atoms, 12 k-points, bands at 4 k-points): 4.5 min on 32 vCPUs (AMD EPYC).", "Our DFT code, r²SCAN single point with independent-particle optics (46 atoms, 40 k-points, 20-point k-mesh for the optics, 395 bands, k·p interpolation between the k-points): 84 s on 16 vCPUs (AMD EPYC).", "Our DFT code, r²SCAN single point with independent-particle optics (46 atoms, 40 k-points, 1 k-point for the optics, 150 empty bands): 50 s on 16 vCPUs (AMD EPYC).", "Together these used 3.0 vCPU-hours."]}}